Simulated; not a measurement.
{"formula": "Ti4AsN3", "space_group": "P6_3/mmc", "property": "relaxed structure and formation energy", "method": {"name": "r²SCAN", "program": "dft", "known_error": "On compounds other than oxides and halides in our tests, it missed measured formation enthalpies by 0.06 eV per atom and volumes by 1.6% on average. Its competing phases and elements may have used any of our builds. Put on one zero, their energies agreed within 0.13 meV per atom in nine of ten, but about one magnetic run in fifty ended in another state."}, "notes": ["A learned potential took the relaxation's first steps, and DFT finished it. No distortion of lower symmetry was looked for, except any that an order of spins or orbitals brings, so the crystal may be unstable against one.", "The hull is built from a list of measured and predicted phases of these elements, in the same method. Most of those were relaxed by a learned potential and then loosely by DFT, which in a few left the potential's cell as it was.", "In our tests the cohesive energies of 22 transition metals missed by 0.4 eV per atom on average, and a compound carries its elements' errors in proportion.", "The states at the Fermi level are averaged over about 0.1 eV.", "A label such as Ti1 counts that element's sites, in the structure's order.", "The formation energy is relative to ω-Ti (lower in r²SCAN than its usual form), black As (not its usual form) and N₂ molecules.", "Our list of phases has no other structure of this formula, so none was compared."], "structure": {"cell": {"a": 3.075, "c": 21.598}, "sites": [["Ti", "4e", 0, 0, 0.1632], ["Ti", "4f", "1/3", "2/3", 0.0574], ["As", "2c", "1/3", "2/3", 0.25], ["N", "2a", 0, 0, 0], ["N", "4f", "1/3", "2/3", 0.6112]], "relaxed_in": "r²SCAN", "before_relaxation": {"source": "a calculated one from the Open Quantum Materials Database", "space_group": "P6_3/mmc", "cell": {"a": 3.068, "c": 21.797}, "sites": [["Ti", "4e", 0, 0, 0.1625], ["Ti", "4f", "1/3", "2/3", 0.0569], ["As", "2c", "1/3", "2/3", 0.25], ["N", "2a", 0, 0, 0], ["N", "4f", "1/3", "2/3", 0.611]]}}, "values": {"formation_energy_eV_per_atom": -1.653, "energy_above_hull_meV_per_atom": 69, "cohesive_energy_eV_per_atom": 6.15, "band_gap_eV": 0.0, "states_at_fermi_level_per_eV_per_atom": 0.31, "unenhanced_sommerfeld_coefficient_mJ_per_K2_per_mol_of_atoms": 0.74, "density_g_per_cm3": 5.79, "volume_Å3_per_atom": 11.06, "magnetic_order": "none", "dimensions_of_bonding": 3, "is_polar": false, "nearest_neighbours_Å": {"Ti–N": 2.1, "Ti–As": 2.58}, "neighbours": {"Ti1": "3 N at 2.10 Å, 3 As at 2.58 Å and 9 Ti (3 at 2.89 and 6 at 3.08 Å) [TiN₃As₃ octahedron, angles 73 to 96°]", "Ti2": "6 N (3 at 2.12 and 3 at 2.17 Å) and 12 Ti (3 at 2.89, 3 at 3.05 and 6 at 3.08 Å) [TiN₆ octahedron]", "As": "6 Ti at 2.58 Å and 6 As at 3.08 Å", "N1": "6 Ti at 2.17 Å", "N2": "6 Ti (3 at 2.10 and 3 at 2.12 Å)"}, "lowest_mixture_of_other_formulas": [{"formula": "TiN", "space_group": "Fm-3m", "share_of_atoms": 0.75, "formation_energy_eV_per_atom": -1.943, "structure_is_from": "the Materials Project"}, {"formula": "TiAs", "space_group": "P6_3/mmc", "share_of_atoms": 0.25, "formation_energy_eV_per_atom": -1.06, "structure_is_from": "the Materials Project"}], "energy_above_that_mixture_meV_per_atom": 69}, "notes_on_the_results": {"notes": ["Through its 3 As and 3 N, Ti1 shares a face with 1 Ti, edges with 9 Ti, and corners with 9 Ti (Ti–N/As–Ti 140 to 179°). Through its 6 N, Ti2 shares edges with 12 Ti, and corners with 6 Ti (Ti–N–Ti 179 to 180°).", "No lower state came from starting with parallel spins."]}, "run_times": {"relaxation_and_ground_state": ["The learned potential PET-MAD, first guess at the structure, which DFT may not use (16 atoms): 11 s on 4 vCPUs (AMD EPYC).", "r²SCAN single point, 5 runs (16 atoms): from 16 s (288 k-points, light settings) to 24 s (288 k-points, spin-polarised, light settings) on 4 vCPUs (AMD EPYC), summing to 98 s.", "r²SCAN relaxation (16 atoms, 288 k-points, 6 steps): 7 s on 16 vCPUs (AMD EPYC).", "r²SCAN single point with band energies (16 atoms, 338 k-points, bands at 116 k-points): 16 s on 16 vCPUs (AMD EPYC).", "Together these used 13 vCPU-minutes."]}}